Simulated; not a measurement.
{"formula": "IrPt4", "space_group": "R-3m", "property": "orbital make-up of the electronic states", "method": {"name": "r²SCAN, with Löwdin's projections of the states", "program": "our DFT code", "known_error": "In our tests on 61 crystals, our DFT code and VASP agreed within 0.05 eV on a centre and 1 point on a share nine times in ten, but another choice of orbitals often changes a share by 10 to 60% of itself, and typically moves a centre by 0.1 eV, or by 0.3 for an early metal's d and 0.7 for a metal's p."}, "notes": ["Our DFT code projects the states on free atoms' orbitals, made orthogonal by Löwdin's method, and our own script averages over energy, so counts and shares are approximate.", "A shell's centre is the mean energy of the middle 80% of its filled states, over all its element's atoms, and its marks are the means around their 10% and 90% points. Its count includes its share of the bonds, so a formally empty shell has one too.", "Energies are from the Fermi level, and states are counted down to −12 eV. A shell may have gaps between its marks, so its centre is a mean and needn't be a level. Weight in a distant band can pull a mark far out, and the centre too.", "Densities of states are of both spins, and are converged to about 5%, except beside narrow peaks and in dips. Those at the Fermi level are averaged over about 0.1 eV, so beside a steep edge they take in its tail.", "The rest of the states lies in shells that aren't named, such as most elements' outer s, or in no orbital, as between the atoms. Most metals' empty p shells aren't projected on, so their neighbours' counts and shares take in part of that weight.", "These states are calculated without spin–orbit coupling, which would split Ir 5d and Pt 5d."], "values": {"filled_shells": {"Ir 5d": {"electrons_per_atom": 7.8, "centre_eV": -3.62, "lower_mark_eV": -6.7, "upper_mark_eV": -0.7}, "Pt 5d": {"electrons_per_atom": 8.9, "centre_eV": -3.58, "lower_mark_eV": -6.4, "upper_mark_eV": -0.7}}, "states_at_the_fermi_level_per_eV_per_atom": 1.58, "mean_states_per_eV_per_atom_in_ranges_from_the_fermi_level": {"−1.5 to 0 eV": 1.18, "−0.3 to 0 eV": 1.49, "0 to 0.3 eV": 1.34, "0 to 1.5 eV": 0.68}, "shares_at_the_fermi_level_percent": {"Pt 5d": 75, "Ir 5d": 21, "the rest": 4}, "states_at_the_fermi_level_per_eV_per_atom_of_its_element": {"Ir 5d": 1.69, "Pt 5d": 1.47}}, "structure": {"cell": {"a": 2.778, "c": 33.837}, "sites": [["Ir", "3a", 0, 0, 0], ["Pt", "6c", 0, 0, 0.2007], ["Pt", "6c", 0, 0, 0.3982]], "relaxed_in": "r²SCAN", "starting_structure": "a calculated one from the Alexandria database"}, "ground_state": {"method": "r²SCAN", "program": "our DFT code", "energy_above_hull_meV_per_atom": 32, "magnetic_order": "none"}, "notes_on_the_results": {"notes": ["Within 1.5 eV of the Fermi level the density of states, per eV and atom and averaged over about 0.1 eV, is highest (1.62) at −0.05 eV. Within 1.5 eV of the Fermi level it is lowest (0.27) at the upper end of that range."]}, "run_times": {"this_property": ["Our DFT code, r²SCAN single point with density of states (5 atoms, 15×15×15 k-mesh, 27×27×27 k-mesh for the density of states): 37 s on 16 vCPUs (AMD EPYC)."]}}